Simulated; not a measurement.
{"formula": "ScNi", "space_group": "Pm-3m", "property": "relaxed structure and ground state", "method": {"name": "vdW-DF-cx", "program": "VASP 6.6.1", "in_general": "The crystal is relaxed with density functional theory in VASP, a plane-wave PAW code, using vdW-DF-cx, a nonlocal van der Waals functional, with spin. DFT starts from a learned potential's guess (PET-MAD or PET-OMat) where that lies near the starting structure, and from the starting structure too where the guess goes far. A few collinear magnetic orders are tried wherever a moment survives, and the relaxation keeps the starting symmetry unless such an order lowers it. All this is at 0 K, for perfectly ordered crystals, without zero-point energy, spin–orbit coupling or a Hubbard U. VASP gives the energies, forces and stresses, and our own optimiser moves the atoms and the cell, with the stress corrected for the finite cutoff."}, "values": {"volume_Å3_per_atom": 15.28, "density_g_per_cm3": 5.63, "formation_energy_eV_per_atom": -0.529, "band_gap_eV": 0.0, "magnetic_order": "none"}, "structure": {"cell": {"a": 3.127}, "sites": [["Sc", "1a", 0, 0, 0], ["Ni", "1b", 0.5, 0.5, 0.5]], "relaxed_in": "vdW-DF-cx", "starting_structure": "a measured one from the Crystallography Open Database", "before_relaxation": {"space_group": "Pm-3m", "cell": {"a": 3.171}, "sites": [["Sc", "1a", 0, 0, 0], ["Ni", "1b", 0.5, 0.5, 0.5]]}}, "measured": ["Measured at an unlisted temperature: a = 3.171 Å (Transactions of the Metallurgical Society of AIME 224, 1082, 1962; COD 1523178). The relaxed volume is 4.1% smaller."], "notes_on_the_results": {"notes": ["Relaxed ScNi: space group Pm-3m, 2 atoms in the primitive cell, 15.28 Å³ per atom, 5.63 g/cm³", "Neighbours: Sc has 8 Ni at 2.71 Å and 6 Sc at 3.13 Å. Ni has 8 Sc at 2.71 Å and 6 Ni at 3.13 Å.", "Formation energy: −0.529 eV per atom, from hcp Sc (space group P6_3/mmc) and ferromagnetic fcc Ni (space group Fm-3m).", "Magnetism: no moments. No lower state came from starting with parallel or opposed spins.", "Band gap (vdW-DF-cx): none, so it is a metal. The density of states at the Fermi level, averaged over about 0.1 eV, is 0.66 per eV per atom."]}, "run_times": {"this_calculation": ["VASP, vdW-DF-cx single point, 14 runs (light settings): from 15 s (2 atoms, 12×12×12 k-mesh) to 96 s (4 atoms, 864 k-points, spin-polarised) on 16 vCPUs, summing to 11 min.", "The learned potential PET-OMat, finite-difference Hessian to precondition DFT's relaxation, 2 runs (2 atoms): 6 to 7 s each on 4 vCPUs (AMD EPYC).", "VASP, vdW-DF-cx relaxation, 2 runs (2 atoms): 50 s (1,458 k-points, 3 steps) and 80 s (3,456 k-points, 4 steps) on 16 vCPUs (Intel Xeon).", "VASP, vdW-DF-cx single point with band energies (2 atoms, 1,458 k-points, bands at 140 k-points): 26 s on 16 vCPUs (AMD EPYC).", "Together these used 3.6 vCPU-hours."]}}